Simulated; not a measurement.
{"material": "La(111) on Ti-ended Ti₅Si₃(10−11) (Mn₅Si₃ structure)", "family": "metal films on silicides and a germanide", "design": {"metal": "La(111)", "substrate": "Ti5Si3(10-11):Ti"}, "interface": "La(111) on Ti-ended Ti₅Si₃(10−11) (Mn₅Si₃ structure)", "metal_structure": "fcc", "model": "A clean film on a clean face, at 0 K. It is strained to a common cell with at least six of its atoms to a layer, and never to a smaller one or a multiple of that, even where the two lattices match, so it usually meets the face at many different sites. The work of adhesion is the work to part them, or twice the metal's surface energy if that is less. The contact angle follows from it by the Young–Dupré equation.", "method": "r²SCAN+rVV10 with PAW at 450 eV, in the DFT code. The learned potential PET-MAD searched for the face's reconstruction and the film's placing, and DFT relaxed the lowest that it found, with the ceramic's lower half held and the film's outer layers rigid. There is no dipole correction. Each material's crystal and surface energy, and an insulator's band edges, were calculated once beforehand, and aren't among this design's timed runs.", "check_against_measurements": {"summary": "No measurement of wetting was found for these crystals, so the values are unchecked. On insulating oxides and halides, the same method's changes were 0.73 J/m² off, against 0.84 for predicting none.", "properties": {}}, "warnings": ["This face's ending names its highest atoms, or an ionic crystal's highest cation, which needn't make up its whole outer plane.", "To fit the cell, the film is strained by over 7% in one direction, far more than a thick film would hold. The work to part is that strained film's, while the metal's surface energy, which sets the contact angle and caps the work of adhesion, is the unstrained one."], "caution": "Some of these results are doubtful; see the notes after them.", "work_of_adhesion_J_per_m2": 1.7, "work_to_part_J_per_m2": 2.73, "work_to_part_before_sides_relax_J_per_m2": 2.94, "work_to_part_by_PET_MAD_J_per_m2": 2.4, "given_back_as_sides_relax_J_per_m2": {"film": 0.16, "ceramic": 0.05}, "contact_angle_degrees": 0, "metal_surface_energy_J_per_m2": 0.85, "ceramic_surface_energy_mean_of_both_faces_J_per_m2": 2.6, "first_layer_above_highest_ceramic_atom_angstrom": 2.0, "first_layer_to_nearest_ceramic_atom": {"La–Ti": {"least_angstrom": 2.89, "mean_angstrom": 3.04, "film_atoms": 10, "film_atoms_near_the_least": 9, "near_means_within_angstrom": 0.35}, "La–Si": {"least_angstrom": 2.99, "mean_angstrom": 3.27, "film_atoms": 10, "film_atoms_near_the_least": 8, "near_means_within_angstrom": 0.35}}, "in_the_top_angstrom_of_a_cell_of_the_bare_face": "5 Ti and 2 Si", "area_angstrom2": 122.1, "film_principal_strains": [0.0757, -0.0422], "angle_as_laid_between_film_shortest_in_plane_bond_and_face_shortest_repeat_degrees": 0.0, "k_mesh": [4, 2, 1], "crystals": ["Ti₅Si₃ is indexed in P63/mcm, with a = 7.432 Å, c = 5.100 Å, as DFT relaxed it. It started from the Crystallography Open Database's entry 1541130, which PET-MAD relaxed first."], "structure_relaxed_by_PET_MAD": {"cell_angstrom": [[3.064, -6.771, 0.0], [14.963, 6.771, 0.0], [0.0, 0.0, 33.096]], "elements": ["Ti", "Ti", "Ti", "Ti", "Si", "Si", "Ti", "Ti", "Ti", "Ti", "Si", "Si", "Ti", "Ti", "Si", "Si", "Ti", "Ti", "Ti", "Ti", "Si", "Si", "Ti", "Ti", "Ti", "Ti", "Si", "Si", "Ti", "Ti", "Si", "Si", "Ti", "Ti", "Ti", "Ti", "Si", "Si", "Ti", "Ti", "Ti", "Ti", "Si", "Si", "Ti", "Ti", "Si", "Si", "Ti", "Ti", "Ti", "Ti", "Si", "Si", "Ti", "Ti", "Ti", "Ti", "Si", "Si", "Ti", "Ti", "Si", "Si", "Ti", "Ti", "Ti", "Ti", "Si", "Si", "Ti", "Ti", "Ti", "Ti", "Si", "Si", "Ti", "Ti", "Si", "Si", "Ti", "Ti", "Ti", "Ti", "Si", "Si", "Ti", "Ti", "Ti", "Ti", "Si", "Si", "Ti", "Ti", "Si", "Si", "La", "La", "La", "La", "La", "La", "La", "La", "La", "La", "La", "La", "La", "La", "La", "La", "La", "La", "La", "La", "La", "La", "La", "La", "La", "La", "La", "La", "La", "La", "La", "La", "La", "La", "La", "La", "La", "La", "La", "La"], "positions_angstrom": [[11.384, 4.142, 16.598], [5.361, -2.649, 16.656], [16.2, 4.055, 16.466], [10.261, -2.786, 16.457], [14.196, -0.124, 16.121], [5.179, -0.085, 16.443], [16.799, -0.421, 16.232], [7.817, -0.544, 16.307], [9.309, 2.111, 15.789], [3.25, -4.591, 15.632], [10.438, -0.264, 16.066], [1.302, -0.214, 15.862], [12.298, 1.584, 15.676], [6.273, -5.234, 15.643], [13.775, 3.739, 15.661], [7.73, -3.058, 15.507], [12.318, -1.587, 14.796], [3.299, -1.52, 14.819], [15.322, 1.858, 14.754], [6.278, 1.788, 14.904], [10.858, 3.282, 14.176], [4.936, -3.434, 14.184], [12.319, 5.478, 14.181], [6.31, -1.197, 14.259], [15.301, 4.88, 13.868], [9.353, -1.882, 13.895], [17.235, 0.503, 13.79], [8.225, 0.516, 13.873], [10.827, 0.775, 13.583], [1.812, 0.833, 13.511], [13.431, 0.402, 13.485], [4.395, 0.434, 13.453], [8.519, 2.853, 12.864], [2.589, -3.906, 12.834], [13.113, 2.876, 12.9], [7.156, -3.886, 12.859], [11.283, -1.444, 12.264], [2.277, -1.43, 12.262], [13.882, -1.842, 12.157], [4.876, -1.823, 12.164], [15.337, 0.835, 11.814], [6.342, 0.85, 11.848], [13.408, 5.192, 11.834], [7.459, -1.563, 11.871], [9.372, 0.18, 11.52], [0.366, 0.178, 11.489], [10.771, 2.396, 11.468], [4.82, -4.358, 11.433], [15.363, 3.892, 10.842], [9.413, -2.878, 10.842], [12.389, 0.508, 10.842], [3.375, 0.508, 10.842], [16.982, 1.991, 10.234], [7.968, 1.991, 10.234], [12.412, -2.539, 10.189], [3.399, -2.539, 10.189], [12.416, 3.558, 9.853], [6.466, -3.212, 9.853], [14.334, -0.794, 9.799], [5.32, -0.794, 9.799], [13.876, 6.239, 9.484], [7.926, -0.532, 9.484], [10.522, -0.913, 9.426], [1.508, -0.913, 9.426], [14.673, 1.546, 8.8], [5.66, 1.546, 8.8], [10.206, 1.57, 8.846], [4.256, -5.201, 8.846], [14.302, 3.977, 8.15], [8.352, -2.794, 8.15], [10.954, -3.182, 8.166], [1.94, -3.182, 8.166], [12.413, -0.475, 7.784], [3.4, -0.475, 7.784], [10.524, 3.932, 7.892], [4.575, -2.839, 7.892], [15.479, -1.081, 7.456], [6.465, -1.081, 7.456], [16.929, 1.095, 7.441], [7.916, 1.095, 7.441], [12.43, 2.54, 6.953], [6.48, -4.231, 6.953], [9.557, -0.859, 6.923], [0.543, -0.859, 6.923], [14.038, 0.689, 6.247], [5.025, 0.689, 6.247], [15.476, 2.793, 6.05], [6.462, 2.793, 6.05], [9.657, 2.32, 6.084], [3.708, -4.45, 6.084], [11.524, -2.214, 5.814], [2.51, -2.214, 5.814], [10.97, 4.899, 5.5], [5.021, -1.872, 5.5], [13.635, 4.437, 5.65], [7.685, -2.334, 5.65], [15.588, -8.051, 18.356], [14.069, -4.907, 18.718], [14.886, 1.831, 18.253], [16.898, -1.774, 18.779], [18.734, 1.736, 18.478], [22.476, 2.426, 18.295], [20.892, -1.204, 18.31], [23.825, -1.122, 19.391], [10.519, -5.014, 18.73], [12.416, -8.138, 18.959], [14.354, -6.719, 21.646], [12.479, -3.439, 21.882], [14.706, -0.555, 21.394], [16.293, -3.957, 21.76], [17.89, 0.32, 21.676], [19.792, 3.176, 21.717], [19.441, -3.117, 21.234], [21.649, 0.084, 21.68], [23.648, 3.115, 21.833], [25.634, -0.025, 22.058], [10.134, -1.901, 24.576], [11.666, -5.286, 24.576], [13.739, -1.901, 24.576], [15.271, -5.286, 24.576], [17.344, -1.901, 24.576], [19.418, 1.484, 24.576], [18.876, -5.286, 24.576], [20.95, -1.901, 24.576], [23.024, 1.484, 24.576], [24.555, -1.901, 24.576], [16.984, -6.415, 27.596], [15.452, -3.029, 27.596], [17.525, 0.356, 27.596], [19.057, -3.029, 27.596], [21.13, 0.356, 27.596], [23.204, 3.742, 27.596], [22.662, -3.029, 27.596], [24.736, 0.356, 27.596], [11.846, -3.029, 27.596], [13.378, -6.415, 27.596]]}, "structure_relaxed_by_DFT": {"cell_angstrom": [[3.064, -6.771, 0.0], [14.963, 6.771, 0.0], [0.0, 0.0, 33.096]], "elements": ["Ti", "Ti", "Ti", "Ti", "Si", "Si", "Ti", "Ti", "Ti", "Ti", "Si", "Si", "Ti", "Ti", "Si", "Si", "Ti", "Ti", "Ti", "Ti", "Si", "Si", "Ti", "Ti", "Ti", "Ti", "Si", "Si", "Ti", "Ti", "Si", "Si", "Ti", "Ti", "Ti", "Ti", "Si", "Si", "Ti", "Ti", "Ti", "Ti", "Si", "Si", "Ti", "Ti", "Si", "Si", "Ti", "Ti", "Ti", "Ti", "Si", "Si", "Ti", "Ti", "Ti", "Ti", "Si", "Si", "Ti", "Ti", "Si", "Si", "Ti", "Ti", "Ti", "Ti", "Si", "Si", "Ti", "Ti", "Ti", "Ti", "Si", "Si", "Ti", "Ti", "Si", "Si", "Ti", "Ti", "Ti", "Ti", "Si", "Si", "Ti", "Ti", "Ti", "Ti", "Si", "Si", "Ti", "Ti", "Si", "Si", "La", "La", "La", "La", "La", "La", "La", "La", "La", "La", "La", "La", "La", "La", "La", "La", "La", "La", "La", "La", "La", "La", "La", "La", "La", "La", "La", "La", "La", "La", "La", "La", "La", "La", "La", "La", "La", "La", "La", "La"], "positions_angstrom": [[11.344, 4.117, 16.551], [5.369, -2.681, 16.605], [16.274, 4.008, 16.424], [10.35, -2.849, 16.359], [14.148, -0.131, 16.075], [5.111, -0.142, 16.352], [16.773, -0.37, 16.206], [7.767, -0.462, 16.284], [9.346, 2.061, 15.752], [3.266, -4.66, 15.629], [10.46, -0.291, 16.073], [1.324, -0.242, 15.905], [12.291, 1.603, 15.635], [6.279, -5.213, 15.61], [13.813, 3.763, 15.712], [7.782, -3.033, 15.566], [12.313, -1.597, 14.744], [3.286, -1.549, 14.777], [15.316, 1.851, 14.734], [6.248, 1.765, 14.849], [10.839, 3.27, 14.128], [4.894, -3.458, 14.145], [12.316, 5.449, 14.176], [6.313, -1.232, 14.237], [15.288, 4.892, 13.84], [9.345, -1.878, 13.853], [17.218, 0.497, 13.764], [8.218, 0.517, 13.85], [10.825, 0.765, 13.568], [1.801, 0.803, 13.508], [13.44, 0.406, 13.5], [4.386, 0.424, 13.447], [8.499, 2.85, 12.85], [2.57, -3.914, 12.814], [13.116, 2.871, 12.877], [7.148, -3.892, 12.872], [11.276, -1.451, 12.251], [2.268, -1.439, 12.249], [13.881, -1.838, 12.15], [4.868, -1.827, 12.156], [15.341, 0.833, 11.816], [6.345, 0.842, 11.85], [13.414, 5.19, 11.839], [7.458, -1.576, 11.864], [9.367, 0.176, 11.509], [0.362, 0.178, 11.48], [10.778, 2.398, 11.48], [4.828, -4.36, 11.448], [15.363, 3.892, 10.842], [9.413, -2.878, 10.842], [12.389, 0.508, 10.842], [3.375, 0.508, 10.842], [16.982, 1.991, 10.234], [7.968, 1.991, 10.234], [12.412, -2.539, 10.189], [3.399, -2.539, 10.189], [12.416, 3.558, 9.853], [6.466, -3.212, 9.853], [14.334, -0.794, 9.799], [5.32, -0.794, 9.799], [13.876, 6.239, 9.484], [7.926, -0.532, 9.484], [10.522, -0.913, 9.426], [1.508, -0.913, 9.426], [14.673, 1.546, 8.8], [5.66, 1.546, 8.8], [10.206, 1.57, 8.846], [4.256, -5.201, 8.846], [14.302, 3.977, 8.15], [8.352, -2.794, 8.15], [10.954, -3.182, 8.166], [1.94, -3.182, 8.166], [12.413, -0.475, 7.784], [3.4, -0.475, 7.784], [10.524, 3.932, 7.892], [4.575, -2.839, 7.892], [15.479, -1.081, 7.456], [6.465, -1.081, 7.456], [16.929, 1.095, 7.441], [7.916, 1.095, 7.441], [12.43, 2.54, 6.953], [6.48, -4.231, 6.953], [9.557, -0.859, 6.923], [0.543, -0.859, 6.923], [14.038, 0.689, 6.247], [5.025, 0.689, 6.247], [15.476, 2.793, 6.05], [6.462, 2.793, 6.05], [9.657, 2.32, 6.084], [3.708, -4.45, 6.084], [11.524, -2.214, 5.814], [2.51, -2.214, 5.814], [10.97, 4.899, 5.5], [5.021, -1.872, 5.5], [13.635, 4.437, 5.65], [7.685, -2.334, 5.65], [15.638, -8.139, 18.377], [14.213, -4.998, 18.696], [14.912, 1.818, 18.207], [16.901, -1.764, 18.769], [18.813, 1.694, 18.482], [22.534, 2.298, 18.262], [20.932, -1.264, 18.352], [23.982, -1.001, 19.316], [10.76, -4.84, 18.828], [12.304, -8.309, 18.779], [14.295, -6.97, 21.702], [12.748, -3.47, 21.705], [14.829, -0.117, 21.609], [16.372, -3.686, 21.806], [18.439, -0.271, 21.694], [20.385, 3.192, 21.7], [19.871, -3.539, 21.514], [21.94, -0.012, 21.774], [24.016, 3.23, 21.767], [25.805, -0.03, 21.892], [9.455, -1.432, 24.678], [10.987, -4.817, 24.678], [13.061, -1.432, 24.678], [14.593, -4.817, 24.678], [16.666, -1.432, 24.678], [18.74, 1.954, 24.678], [18.198, -4.817, 24.678], [20.272, -1.432, 24.678], [22.345, 1.954, 24.678], [23.877, -1.432, 24.678], [16.305, -5.946, 27.698], [14.773, -2.56, 27.698], [16.847, 0.825, 27.698], [18.379, -2.56, 27.698], [20.452, 0.825, 27.698], [22.526, 4.211, 27.698], [21.984, -2.56, 27.698], [24.058, 0.825, 27.698], [11.168, -2.56, 27.698], [12.7, -5.946, 27.698]]}, "work_of_adhesion_is_capped": "The calculated work to part is larger than the metal's own work of cohesion, so the work of adhesion is the latter. The work to part is the interface's, and a margin of under about 0.1 J/m² doesn't settle which would break first.", "notes_on_the_results": {"warnings": ["The first layer's atoms have moved sideways against one another by 1.7 Å in rms, so that layer has turned or rearranged under the rest of the film, and the results are for that structure. In PET-MAD this placing takes 2.40 J/m² to part, against a median of 2.39 for all 16."]}, "run_times": ["search of a film's placings with PET-MAD (136 atoms): 216 s on 16 vCPUs (AMD EPYC).", "r²SCAN+rVV10 relaxation of a slab, 5 runs (40 to 136 atoms): 101 to 2,607 s each on 16 vCPUs (AMD EPYC, Intel Xeon)."]}